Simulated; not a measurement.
{"formula": "YAl3(BO3)4", "space_group": "R32", "property": "shifts of the vibrations at Γ with pressure", "method": {"name": "harmonic modes at Γ, from force constants by perturbation theory in r²SCAN, in cells with 2% less and more volume, with the shape and atoms relaxed", "program": "The DFT code, with our own scripts for the modes and their slopes", "known_error": "In our tests on 14 insulators without moments, half of 62 measured slopes, all under 10 cm⁻¹ per GPa, were met within 0.4, and nine in ten within 1.1."}, "notes": ["A Grüneisen parameter is −d ln ν/d ln V, and a slope is that times the frequency over the bulk modulus, both at zero pressure and 0 K.", "In our tests, two codes' Grüneisen parameters differed by up to 0.15 for lines above 170 cm⁻¹, and mostly by up to 0.4 for those from 90 to 150, and none under 90 was compared. For a line near 90 cm⁻¹ that pressure softens fast, they were −5.9 and −4.4.", "Polar modes are taken at their transverse frequencies.", "The remaining notes are on the crystal's structure and ground state.", "The gap in r²SCAN is typically 20 to 30% too narrow, by our tests."], "structure": {"cell": {"a": 9.286, "c": 7.225}, "sites": [["Y", "3a", 0, 0, 0], ["Al", "9d", 0.4442, 0, 0], ["B", "3b", 0, 0, 0.5], ["B", "9e", 0.557, 0, 0.5], ["O", "9e", 0.1488, 0, 0.5], ["O", "9e", 0.4087, 0, 0.5], ["O", "18f", 0.0331, 0.816, 0.1881]], "relaxed_in": "r²SCAN", "starting_structure": "a calculated one from the Materials Project"}, "values": {"highest_mode_slope_cm-1_per_GPa": 4.8, "highest_mode_gruneisen_parameter": 0.69, "least_gruneisen_parameter_of_modes_from_50_cm-1": -5.0, "modes": [{"frequency_cm-1": 83, "symmetry": "A2", "allowed_in": "infrared", "gruneisen_parameter": -5.0, "slope_cm-1_per_GPa": -2.1, "kinetic_energy_and_motion": "O 47%, Y 44%"}, {"frequency_cm-1": 122, "symmetry": "E", "allowed_in": "Raman and infrared", "gruneisen_parameter": 0.1, "slope_cm-1_per_GPa": 0.1, "kinetic_energy_and_motion": "Y 60%, O 28%"}, {"frequency_cm-1": 220, "symmetry": "A2", "allowed_in": "infrared", "gruneisen_parameter": 0.18, "slope_cm-1_per_GPa": 0.2, "kinetic_energy_and_motion": "O 88%; turns BO₃ groups"}, {"frequency_cm-1": 229, "symmetry": "E", "allowed_in": "Raman and infrared", "gruneisen_parameter": 0.34, "slope_cm-1_per_GPa": 0.4, "kinetic_energy_and_motion": "O 72%; shifts BO₃ groups"}, {"frequency_cm-1": 256, "symmetry": "A2", "allowed_in": "infrared", "gruneisen_parameter": 0.99, "slope_cm-1_per_GPa": 1.3, "kinetic_energy_and_motion": "O 71%, Y 21%"}, {"frequency_cm-1": 261, "symmetry": "E", "allowed_in": "Raman and infrared", "gruneisen_parameter": 0.47, "slope_cm-1_per_GPa": 0.6, "kinetic_energy_and_motion": "O 73%, Al 15%"}, {"frequency_cm-1": 262, "symmetry": "A1", "allowed_in": "Raman", "gruneisen_parameter": 0.43, "slope_cm-1_per_GPa": 0.6, "kinetic_energy_and_motion": "O 60%, Al 25%; shifts BO₃ groups"}, {"frequency_cm-1": 298, "symmetry": "A2", "allowed_in": "infrared", "gruneisen_parameter": 1.12, "slope_cm-1_per_GPa": 1.7, "kinetic_energy_and_motion": "O 42%, Al 41%"}, {"frequency_cm-1": 307, "symmetry": "E", "allowed_in": "Raman and infrared", "gruneisen_parameter": 1.15, "slope_cm-1_per_GPa": 1.8, "kinetic_energy_and_motion": "O 66%, Al 21%"}, {"frequency_cm-1": 330, "symmetry": "A2", "allowed_in": "infrared", "gruneisen_parameter": 1.12, "slope_cm-1_per_GPa": 1.9, "kinetic_energy_and_motion": "O 70%, Al 18%"}, {"frequency_cm-1": 339, "symmetry": "E", "allowed_in": "Raman and infrared", "gruneisen_parameter": 0.48, "slope_cm-1_per_GPa": 0.8, "kinetic_energy_and_motion": "O 85%; turns BO₃ groups"}, {"frequency_cm-1": 377, "symmetry": "E", "allowed_in": "Raman and infrared", "gruneisen_parameter": 0.95, "slope_cm-1_per_GPa": 1.8, "kinetic_energy_and_motion": "O 66%, Al 29%"}, {"frequency_cm-1": 383, "symmetry": "A2", "allowed_in": "infrared", "gruneisen_parameter": 0.53, "slope_cm-1_per_GPa": 1.0, "kinetic_energy_and_motion": "O 49%, Al 39%"}, {"frequency_cm-1": 391, "symmetry": "A1", "allowed_in": "Raman", "gruneisen_parameter": 0.66, "slope_cm-1_per_GPa": 1.3, "kinetic_energy_and_motion": "O 64%, Al 35%"}, {"frequency_cm-1": 400, "symmetry": "E", "allowed_in": "Raman and infrared", "gruneisen_parameter": 1.33, "slope_cm-1_per_GPa": 2.7, "kinetic_energy_and_motion": "O 60%, Al 24%"}, {"frequency_cm-1": 422, "symmetry": "E", "allowed_in": "Raman and infrared", "gruneisen_parameter": 0.76, "slope_cm-1_per_GPa": 1.6, "kinetic_energy_and_motion": "O 81%"}, {"frequency_cm-1": 457, "symmetry": "A2", "allowed_in": "infrared", "gruneisen_parameter": 2.42, "slope_cm-1_per_GPa": 5.6, "kinetic_energy_and_motion": "O 60%, Al 23%, B 16%; stretches Al–O"}, {"frequency_cm-1": 482, "symmetry": "E", "allowed_in": "Raman and infrared", "gruneisen_parameter": 2.34, "slope_cm-1_per_GPa": 5.8, "kinetic_energy_and_motion": "O 50%, Al 37%; stretches Al–O"}, {"frequency_cm-1": 490, "symmetry": "A2", "allowed_in": "infrared", "gruneisen_parameter": 2.17, "slope_cm-1_per_GPa": 5.4, "kinetic_energy_and_motion": "O 55%, Al 30%; stretches Al–O"}, {"frequency_cm-1": 493, "symmetry": "E", "allowed_in": "Raman and infrared", "gruneisen_parameter": 2.19, "slope_cm-1_per_GPa": 5.5, "kinetic_energy_and_motion": "Al 51%, O 45%; stretches Al–O"}, {"frequency_cm-1": 530, "symmetry": "E", "allowed_in": "Raman and infrared", "gruneisen_parameter": 1.95, "slope_cm-1_per_GPa": 5.3, "kinetic_energy_and_motion": "O 58%, Al 40%; stretches Al–O"}, {"frequency_cm-1": 557, "symmetry": "A1", "allowed_in": "Raman", "gruneisen_parameter": 2.1, "slope_cm-1_per_GPa": 6.0, "kinetic_energy_and_motion": "O 62%, Al 33%; stretches Al–O"}, {"frequency_cm-1": 612, "symmetry": "E", "allowed_in": "Raman and infrared", "gruneisen_parameter": 0.71, "slope_cm-1_per_GPa": 2.2, "kinetic_energy_and_motion": "O 80%; bends BO₃ groups"}, {"frequency_cm-1": 665, "symmetry": "A2", "allowed_in": "infrared", "gruneisen_parameter": 0.52, "slope_cm-1_per_GPa": 1.8, "kinetic_energy_and_motion": "O 72%, B 23%; bends BO₃ groups"}, {"frequency_cm-1": 672, "symmetry": "A1", "allowed_in": "Raman", "gruneisen_parameter": 0.69, "slope_cm-1_per_GPa": 2.4, "kinetic_energy_and_motion": "O 88%; bends BO₃ groups"}, {"frequency_cm-1": 676, "symmetry": "E", "allowed_in": "Raman and infrared", "gruneisen_parameter": 0.59, "slope_cm-1_per_GPa": 2.0, "kinetic_energy_and_motion": "O 79%, B 18%; bends BO₃ groups"}, {"frequency_cm-1": 680, "symmetry": "A2", "allowed_in": "infrared", "gruneisen_parameter": -0.08, "slope_cm-1_per_GPa": -0.3, "kinetic_energy_and_motion": "B 60%, O 38%; bends BO₃ groups"}, {"frequency_cm-1": 707, "symmetry": "E", "allowed_in": "Raman and infrared", "gruneisen_parameter": 0.56, "slope_cm-1_per_GPa": 2.0, "kinetic_energy_and_motion": "O 76%, B 21%; bends BO₃ groups"}, {"frequency_cm-1": 759, "symmetry": "E", "allowed_in": "Raman and infrared", "gruneisen_parameter": 0.26, "slope_cm-1_per_GPa": 1.0, "kinetic_energy_and_motion": "O 50%, B 48%; bends BO₃ groups"}, {"frequency_cm-1": 772, "symmetry": "A2", "allowed_in": "infrared", "gruneisen_parameter": 0.01, "slope_cm-1_per_GPa": 0.1, "kinetic_energy_and_motion": "B 66%, O 33%; bends BO₃ groups"}, {"frequency_cm-1": 970, "symmetry": "A1", "allowed_in": "Raman", "gruneisen_parameter": 0.81, "slope_cm-1_per_GPa": 4.0, "kinetic_energy_and_motion": "O 99%; stretches B–O symmetrically"}, {"frequency_cm-1": 995, "symmetry": "E", "allowed_in": "Raman and infrared", "gruneisen_parameter": 0.73, "slope_cm-1_per_GPa": 3.7, "kinetic_energy_and_motion": "O 98%; stretches B–O symmetrically"}, {"frequency_cm-1": 1023, "symmetry": "A1", "allowed_in": "Raman", "gruneisen_parameter": 0.74, "slope_cm-1_per_GPa": 3.9, "kinetic_energy_and_motion": "O 98%; stretches B–O symmetrically"}, {"frequency_cm-1": 1259, "symmetry": "E", "allowed_in": "Raman and infrared", "gruneisen_parameter": 0.82, "slope_cm-1_per_GPa": 5.3, "kinetic_energy_and_motion": "B 74%, O 25%; stretches B–O antisymmetrically"}, {"frequency_cm-1": 1294, "symmetry": "E", "allowed_in": "Raman and infrared", "gruneisen_parameter": 0.76, "slope_cm-1_per_GPa": 5.0, "kinetic_energy_and_motion": "B 68%, O 31%; stretches B–O antisymmetrically"}, {"frequency_cm-1": 1304, "symmetry": "A1", "allowed_in": "Raman", "gruneisen_parameter": 0.77, "slope_cm-1_per_GPa": 5.1, "kinetic_energy_and_motion": "B 71%, O 28%; stretches B–O antisymmetrically"}, {"frequency_cm-1": 1335, "symmetry": "A2", "allowed_in": "infrared", "gruneisen_parameter": 0.68, "slope_cm-1_per_GPa": 4.6, "kinetic_energy_and_motion": "B 72%, O 28%; stretches B–O antisymmetrically"}, {"frequency_cm-1": 1350, "symmetry": "E", "allowed_in": "Raman and infrared", "gruneisen_parameter": 0.69, "slope_cm-1_per_GPa": 4.8, "kinetic_energy_and_motion": "B 72%, O 28%; stretches B–O antisymmetrically"}], "bulk_modulus_GPa": 196, "percent_change_of_axes_for_1_percent_of_volume": {"a": 0.23, "c": 0.55}}, "ground_state": {"method": "r²SCAN", "program": "dft", "energy_above_hull_meV_per_atom": 0, "magnetic_order": "none"}, "notes_on_the_results": {"notes": ["A separate calculation of its harmonic spectrum, by frozen waves, found no imaginary mode at its own wavevectors."]}, "run_times": {"this_property": ["r²SCAN relaxation in a fixed cell, 5 runs (20 atoms, 208 k-points): from 9 s (2 steps) to 20 s (5 steps) on 16 vCPUs (AMD EPYC), summing to 67 s.", "r²SCAN DFPT Γ-point phonons with their ground state, 3 runs (20 atoms, 4×4×4 k-mesh): 31 to 37 s each on 16 vCPUs (Intel Xeon), summing to 1.7 min.", "Together these used 45 vCPU-minutes."]}}